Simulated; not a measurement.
{"material": "monolayer MoSSe (S side down) on ZrN(100)", "family": "contacts to monolayer semiconductors", "design": {"channel": "S-down-MoSSe", "contact": "ZrN", "face": null}, "system": "monolayer MoSSe (S side down) on ZrN(100)", "channel": "MoSSe (S side down)", "contact": "ZrN", "contact_structure": "rock salt", "contact_face": "(100)", "method": "One unstrained sheet on a slab of the contact, relaxed in r²SCAN+rVV10 by our DFT code, with 0.1 eV of Gaussian smearing, from a structure that the learned potential PET-MAD had chosen and relaxed. The free sheet's HSE06 band edges, with spin–orbit shifts from r²SCAN in VASP, are placed by the electrostatic potential at the sheet's innermost atoms. The values are the cells' weighted mean.", "check_against_measurements": {"summary": "Against published spectra of 18 monolayers on clean conductors (such as those of Bruix et al.), hole barriers were 0.20 eV off (root mean square, and 0.64 at worst), and the change from one channel to another 0.13 eV off, while three monolayer transistors' electron barriers (Xing et al. and Liu et al.) were 0.16 to 0.63 eV under the calculated ones. The change from one contact to another is much less sure: in those spectra it was 0.23 eV off, no better than predicting no change (0.20), and in devices, mostly of thicker flakes that were calculated as one sheet, it was 0.34 eV off against 0.42, a gain that rests on one laboratory's series, with only 5 of 14 large calculated changes measured at half their size or more. One more measured contact gave no result, as its relaxation didn't settle. A later comparison, with one spectrum each of MoSSe, WSSe, PtTe₂, phosphorene, arsenene and PbI₂ (such as that of Sakano et al.), was worse: their hole barriers were 0.38 eV off (0.73 for phosphorene), and a change of channel 0.41 eV, against 0.73 for predicting none. Beyond those, only the dichalcogenides of Mo and W, PtSe₂, InSe and GaSe were compared. The other properties, the metallic compounds and most of the other contacts weren't.", "properties": {"electron barrier": {"bar": "missed, with an error of 0.23 eV in a change of contact in spectra, against 0.20 for predicting no change, though it met the bar in devices and, over all the spectra, for a change of channel", "least_change_taken_as_resolved": "0.45 eV"}, "hole barrier": {"bar": "missed, with an error of 0.23 eV in a change of contact in spectra, against 0.20 for predicting no change, though it met the bar in devices and, over all the spectra, for a change of channel", "least_change_taken_as_resolved": "0.45 eV"}}, "failed": {"a barrier's change between two contacts, against spectra": "an error in a change of 0.23 eV, against a bar of 0.40 and 0.20 for predicting no change, though it beat that against devices"}}, "limits": "This is an ideal, clean and static contact to an undoped sheet, unlike a metal that is evaporated straight onto one. The free sheet's edges are moved rigidly, which leaves out the contact's screening of the gap and the mixing of their states. Barriers read from transistors can be far lower. Only pure Fe, Co and Ni have spin, and no charge density wave is looked for, though a contact's free top layer can relax into one. The sheet can shift one thin slab's work function by up to about 0.3 eV.", "notes": ["its edges are moved with the potential at its middle, so once carriers enter a band that lies on one side, the barriers can be off by about 0.3 eV"], "caution": "Some of these results are doubtful; see the notes after them.", "definitions": "The electron barrier is the sheet's conduction edge less the Fermi level, and the hole barrier the Fermi level less its valence edge. The spacing is between the two facing planes of atoms. The work of separation parts the two without letting either relax.", "free_sheet": {"structure": "Janus 2H", "lattice_A": [3.237, 3.237], "ionisation_energy_eV": 6.376, "electron_affinity_eV": 4.429}, "values": {"electron_barrier_eV": 0.287, "hole_barrier_eV": 1.661, "work_function_of_slab_underside_eV": 2.17, "vacuum_level_change_on_adding_sheet_eV": 1.843, "rigid_work_of_separation_J_per_m2": 1.381, "spacing_between_outer_planes_A": 2.833}, "cells": [{"contact_thickness": "4 planes", "contact_strains": [0.0001, -0.0102], "area_A2": 72.58, "weight": 0.5, "values": {"electron_barrier_eV": 0.312, "hole_barrier_eV": 1.635, "work_function_of_slab_underside_eV": 2.126, "vacuum_level_change_on_adding_sheet_eV": 1.921, "rigid_work_of_separation_J_per_m2": 1.437, "spacing_between_outer_planes_A": 2.82}, "largest_force_eV_per_A": 0.02, "structure_from_learned_potential": {"cell_A": [[3.237, 0.0, 0.0], [0.0, 22.424, 0.0], [0.0, 0.0, 27.325]], "symbols": ["Mo", "S", "Se", "Mo", "S", "Se", "Mo", "S", "Se", "Mo", "S", "Se", "Mo", "S", "Se", "Mo", "S", "Se", "Mo", "S", "Se", "Mo", "S", "Se", "Zr", "Zr", "Zr", "Zr", "Zr", "Zr", "Zr", "N", "N", "N", "N", "N", "N", "N", "Zr", "Zr", "Zr", "Zr", "Zr", "Zr", "Zr", "N", "N", "N", "N", "N", "N", "N", "Zr", "Zr", "Zr", "Zr", "Zr", "Zr", "Zr", "N", "N", "N", "N", "N", "N", "N", "Zr", "Zr", "Zr", "Zr", "Zr", "Zr", "Zr", "N", "N", "N", "N", "N", "N", "N"], "positions_A": [[2.33, 6.104, 18.629], [2.371, 7.934, 17.103], [2.352, 7.963, 20.325], [3.974, 8.862, 18.612], [3.932, 10.594, 16.955], [3.956, 10.807, 20.188], [2.335, 11.612, 18.424], [2.402, 13.372, 16.78], [2.371, 13.588, 19.982], [3.994, 14.425, 18.248], [3.922, 16.261, 16.673], [3.951, 16.368, 19.862], [2.325, 17.272, 18.164], [2.394, 19.175, 16.657], [2.363, 19.165, 19.834], [3.986, 20.141, 18.173], [3.908, 22.1, 16.716], [3.938, 21.956, 19.914], [2.311, 22.983, 18.281], [2.375, 24.958, 16.887], [2.349, 24.732, 20.096], [3.973, 25.778, 18.479], [3.933, 27.705, 17.05], [3.951, 27.537, 20.284], [-0.035, 19.217, 13.949], [0.034, 16.025, 13.95], [-0.033, 12.829, 13.96], [0.02, 9.624, 13.952], [0.007, 6.398, 13.945], [-0.024, 3.185, 13.952], [0.038, -0.014, 13.955], [1.623, 20.811, 13.93], [1.624, 17.624, 13.923], [1.612, 14.433, 13.935], [1.63, 11.23, 13.966], [1.616, 8.011, 13.969], [1.626, 4.791, 13.964], [1.62, 1.579, 13.957], [1.618, 20.822, 11.644], [1.618, 17.619, 11.644], [1.618, 14.416, 11.644], [1.618, 11.212, 11.644], [1.618, 8.009, 11.644], [1.618, 4.805, 11.644], [1.618, 1.602, 11.644], [0.0, 0.0, 11.761], [0.0, 19.221, 11.761], [0.0, 16.017, 11.761], [0.0, 12.814, 11.761], [0.0, 9.61, 11.761], [0.0, 6.407, 11.761], [0.0, 3.204, 11.761], [0.0, 0.0, 9.413], [0.0, 19.221, 9.413], [0.0, 16.017, 9.413], [0.0, 12.814, 9.413], [0.0, 9.61, 9.413], [0.0, 6.407, 9.413], [0.0, 3.204, 9.413], [1.618, 1.602, 9.337], [1.618, 20.822, 9.337], [1.618, 17.619, 9.337], [1.618, 14.416, 9.337], [1.618, 11.212, 9.337], [1.618, 8.009, 9.337], [1.618, 4.805, 9.337], [1.618, 1.602, 7.202], [1.618, 20.822, 7.202], [1.618, 17.619, 7.202], [1.618, 14.416, 7.202], [1.618, 11.212, 7.202], [1.618, 8.009, 7.202], [1.618, 4.805, 7.202], [0.0, 3.204, 7.0], [0.0, 0.0, 7.0], [0.0, 19.221, 7.0], [0.0, 16.017, 7.0], [0.0, 12.814, 7.0], [0.0, 9.61, 7.0], [0.0, 6.407, 7.0]]}, "structure_after_dft": {"cell_A": [[3.237, 0.0, 0.0], [0.0, 22.424, 0.0], [0.0, 0.0, 27.325]], "symbols": ["Mo", "S", "Se", "Mo", "S", "Se", "Mo", "S", "Se", "Mo", "S", "Se", "Mo", "S", "Se", "Mo", "S", "Se", "Mo", "S", "Se", "Mo", "S", "Se", "Zr", "Zr", "Zr", "Zr", "Zr", "Zr", "Zr", "N", "N", "N", "N", "N", "N", "N", "Zr", "Zr", "Zr", "Zr", "Zr", "Zr", "Zr", "N", "N", "N", "N", "N", "N", "N", "Zr", "Zr", "Zr", "Zr", "Zr", "Zr", "Zr", "N", "N", "N", "N", "N", "N", "N", "Zr", "Zr", "Zr", "Zr", "Zr", "Zr", "Zr", "N", "N", "N", "N", "N", "N", "N"], "positions_A": [[2.38, 6.095, 18.523], [2.425, 7.934, 17.004], [2.41, 7.945, 20.242], [4.028, 8.86, 18.52], [3.971, 10.577, 16.853], [3.996, 10.781, 20.129], [2.374, 11.565, 18.354], [2.472, 13.358, 16.738], [2.442, 13.547, 19.934], [4.066, 14.433, 18.202], [3.988, 16.22, 16.61], [4.012, 16.335, 19.871], [2.382, 17.13, 18.124], [2.486, 19.127, 16.664], [2.457, 19.14, 19.739], [4.077, 20.246, 18.107], [3.987, 22.117, 16.62], [4.012, 21.988, 19.9], [2.385, 22.959, 18.202], [2.46, 24.949, 16.788], [2.432, 24.75, 19.988], [4.052, 25.816, 18.363], [3.983, 27.728, 16.923], [4.005, 27.54, 20.201], [-0.022, 19.219, 13.995], [0.023, 16.027, 13.972], [-0.035, 12.833, 13.988], [0.023, 9.624, 13.989], [0.017, 6.397, 13.982], [-0.031, 3.182, 13.987], [0.022, -0.009, 13.982], [1.621, 20.807, 13.912], [1.622, 17.626, 13.908], [1.609, 14.43, 13.916], [1.626, 11.233, 13.935], [1.616, 8.008, 13.948], [1.624, 4.786, 13.94], [1.612, 1.586, 13.919], [1.618, 20.822, 11.662], [1.618, 17.619, 11.662], [1.618, 14.416, 11.662], [1.618, 11.212, 11.662], [1.618, 8.009, 11.662], [1.618, 4.805, 11.662], [1.618, 1.602, 11.662], [0.0, 0.0, 11.79], [0.0, 19.221, 11.79], [0.0, 16.017, 11.79], [0.0, 12.814, 11.79], [0.0, 9.61, 11.79], [0.0, 6.407, 11.79], [0.0, 3.204, 11.79], [0.0, 0.0, 9.452], [0.0, 19.221, 9.452], [0.0, 16.017, 9.452], [0.0, 12.814, 9.452], [0.0, 9.61, 9.452], [0.0, 6.407, 9.452], [0.0, 3.204, 9.452], [1.618, 1.602, 9.356], [1.618, 20.822, 9.356], [1.618, 17.619, 9.356], [1.618, 14.416, 9.356], [1.618, 11.212, 9.356], [1.618, 8.009, 9.356], [1.618, 4.805, 9.356], [1.618, 1.602, 7.231], [1.618, 20.822, 7.231], [1.618, 17.619, 7.231], [1.618, 14.416, 7.231], [1.618, 11.212, 7.231], [1.618, 8.009, 7.231], [1.618, 4.805, 7.231], [0.0, 3.204, 7.078], [0.0, 0.0, 7.078], [0.0, 19.221, 7.078], [0.0, 16.017, 7.078], [0.0, 12.814, 7.078], [0.0, 9.61, 7.078], [0.0, 6.407, 7.078]]}}, {"contact_thickness": "5 planes", "contact_strains": [0.0001, -0.0102], "area_A2": 72.58, "weight": 0.5, "values": {"electron_barrier_eV": 0.261, "hole_barrier_eV": 1.686, "work_function_of_slab_underside_eV": 2.214, "vacuum_level_change_on_adding_sheet_eV": 1.766, "rigid_work_of_separation_J_per_m2": 1.325, "spacing_between_outer_planes_A": 2.845}, "largest_force_eV_per_A": 0.011, "structure_from_learned_potential": {"cell_A": [[3.237, 0.0, 0.0], [0.0, 22.424, 0.0], [0.0, 0.0, 29.649]], "symbols": ["Mo", "S", "Se", "Mo", "S", "Se", "Mo", "S", "Se", "Mo", "S", "Se", "Mo", "S", "Se", "Mo", "S", "Se", "Mo", "S", "Se", "Mo", "S", "Se", "Zr", "Zr", "Zr", "Zr", "Zr", "Zr", "Zr", "N", "N", "N", "N", "N", "N", "N", "Zr", "Zr", "Zr", "Zr", "Zr", "Zr", "Zr", "N", "N", "N", "N", "N", "N", "N", "Zr", "Zr", "Zr", "Zr", "Zr", "Zr", "Zr", "N", "N", "N", "N", "N", "N", "N", "Zr", "Zr", "Zr", "Zr", "Zr", "Zr", "Zr", "N", "N", "N", "N", "N", "N", "N", "Zr", "Zr", "Zr", "Zr", "Zr", "Zr", "Zr", "N", "N", "N", "N", "N", "N", "N"], "positions_A": [[2.328, 6.103, 20.952], [2.368, 7.933, 19.427], [2.35, 7.962, 22.649], [3.972, 8.861, 20.936], [3.93, 10.592, 19.277], [3.953, 10.809, 22.51], [2.332, 11.612, 20.744], [2.4, 13.368, 19.096], [2.368, 13.591, 22.297], [3.991, 14.424, 20.561], [3.916, 16.258, 18.983], [3.947, 16.369, 22.173], [2.321, 17.272, 20.474], [2.394, 19.175, 18.967], [2.36, 19.164, 22.143], [3.984, 20.141, 20.483], [3.903, 22.102, 19.029], [3.935, 21.953, 22.228], [2.307, 22.982, 20.596], [2.372, 24.96, 19.206], [2.346, 24.728, 22.414], [3.971, 25.777, 20.8], [3.931, 27.706, 19.374], [3.949, 27.534, 22.607], [-0.036, 19.217, 16.258], [0.036, 16.026, 16.26], [-0.034, 12.829, 16.269], [0.019, 9.624, 16.26], [0.007, 6.398, 16.251], [-0.025, 3.185, 16.259], [0.04, -0.013, 16.265], [1.623, 20.811, 16.249], [1.624, 17.624, 16.241], [1.612, 14.434, 16.255], [1.628, 11.231, 16.288], [1.616, 8.012, 16.291], [1.626, 4.79, 16.285], [1.621, 1.578, 16.277], [1.618, 20.822, 13.975], [1.618, 17.619, 13.975], [1.618, 14.416, 13.975], [1.618, 11.212, 13.975], [1.618, 8.009, 13.975], [1.618, 4.805, 13.975], [1.618, 1.602, 13.975], [0.0, 0.0, 14.04], [0.0, 19.221, 14.04], [0.0, 16.017, 14.04], [0.0, 12.814, 14.04], [0.0, 9.61, 14.04], [0.0, 6.407, 14.04], [0.0, 3.204, 14.04], [0.0, 0.0, 11.687], [0.0, 19.221, 11.687], [0.0, 16.017, 11.687], [0.0, 12.814, 11.687], [0.0, 9.61, 11.687], [0.0, 6.407, 11.687], [0.0, 3.204, 11.687], [1.618, 1.602, 11.689], [1.618, 20.822, 11.689], [1.618, 17.619, 11.689], [1.618, 14.416, 11.689], [1.618, 11.212, 11.689], [1.618, 8.009, 11.689], [1.618, 4.805, 11.689], [1.618, 1.602, 9.407], [1.618, 20.822, 9.407], [1.618, 17.619, 9.407], [1.618, 14.416, 9.407], [1.618, 11.212, 9.407], [1.618, 8.009, 9.407], [1.618, 4.805, 9.407], [0.0, 3.204, 9.369], [0.0, 0.0, 9.369], [0.0, 19.221, 9.369], [0.0, 16.017, 9.369], [0.0, 12.814, 9.369], [0.0, 9.61, 9.369], [0.0, 6.407, 9.369], [0.0, 3.204, 7.207], [0.0, 0.0, 7.207], [0.0, 19.221, 7.207], [0.0, 16.017, 7.207], [0.0, 12.814, 7.207], [0.0, 9.61, 7.207], [0.0, 6.407, 7.207], [1.618, 4.805, 7.0], [1.618, 1.602, 7.0], [1.618, 20.822, 7.0], [1.618, 17.619, 7.0], [1.618, 14.416, 7.0], [1.618, 11.212, 7.0], [1.618, 8.009, 7.0]]}, "structure_after_dft": {"cell_A": [[3.237, 0.0, 0.0], [0.0, 22.424, 0.0], [0.0, 0.0, 29.649]], "symbols": ["Mo", "S", "Se", "Mo", "S", "Se", "Mo", "S", "Se", "Mo", "S", "Se", "Mo", "S", "Se", "Mo", "S", "Se", "Mo", "S", "Se", "Mo", "S", "Se", "Zr", "Zr", "Zr", "Zr", "Zr", "Zr", "Zr", "N", "N", "N", "N", "N", "N", "N", "Zr", "Zr", "Zr", "Zr", "Zr", "Zr", "Zr", "N", "N", "N", "N", "N", "N", "N", "Zr", "Zr", "Zr", "Zr", "Zr", "Zr", "Zr", "N", "N", "N", "N", "N", "N", "N", "Zr", "Zr", "Zr", "Zr", "Zr", "Zr", "Zr", "N", "N", "N", "N", "N", "N", "N", "Zr", "Zr", "Zr", "Zr", "Zr", "Zr", "Zr", "N", "N", "N", "N", "N", "N", "N"], "positions_A": [[2.384, 6.095, 20.863], [2.421, 7.931, 19.344], [2.409, 7.946, 22.58], [4.027, 8.858, 20.858], [3.977, 10.575, 19.192], [4.0, 10.789, 22.454], [2.38, 11.573, 20.679], [2.469, 13.351, 19.047], [2.437, 13.562, 22.243], [4.059, 14.429, 20.504], [3.975, 16.221, 18.915], [4.004, 16.343, 22.155], [2.375, 17.153, 20.417], [2.49, 19.14, 18.954], [2.457, 19.144, 22.045], [4.079, 20.229, 20.409], [3.976, 22.119, 18.937], [4.007, 21.978, 22.198], [2.38, 22.964, 20.516], [2.458, 24.956, 19.112], [2.43, 24.739, 22.317], [4.052, 25.805, 20.695], [3.99, 27.724, 19.269], [4.009, 27.531, 22.533], [-0.044, 19.218, 16.263], [0.045, 16.028, 16.246], [-0.044, 12.835, 16.258], [0.025, 9.624, 16.253], [0.017, 6.397, 16.246], [-0.042, 3.183, 16.257], [0.047, -0.011, 16.253], [1.622, 20.806, 16.235], [1.621, 17.623, 16.231], [1.612, 14.429, 16.238], [1.624, 11.23, 16.256], [1.618, 8.011, 16.269], [1.624, 4.789, 16.266], [1.614, 1.583, 16.245], [1.618, 20.822, 13.984], [1.618, 17.619, 13.984], [1.618, 14.416, 13.984], [1.618, 11.212, 13.984], [1.618, 8.009, 13.984], [1.618, 4.805, 13.984], [1.618, 1.602, 13.984], [0.0, 0.0, 14.015], [0.0, 19.221, 14.015], [0.0, 16.017, 14.015], [0.0, 12.814, 14.015], [0.0, 9.61, 14.015], [0.0, 6.407, 14.015], [0.0, 3.204, 14.015], [0.0, 0.0, 11.69], [0.0, 19.221, 11.69], [0.0, 16.017, 11.69], [0.0, 12.814, 11.69], [0.0, 9.61, 11.69], [0.0, 6.407, 11.69], [0.0, 3.204, 11.69], [1.618, 1.602, 11.692], [1.618, 20.822, 11.692], [1.618, 17.619, 11.692], [1.618, 14.416, 11.692], [1.618, 11.212, 11.692], [1.618, 8.009, 11.692], [1.618, 4.805, 11.692], [1.618, 1.602, 9.407], [1.618, 20.822, 9.407], [1.618, 17.619, 9.407], [1.618, 14.416, 9.407], [1.618, 11.212, 9.407], [1.618, 8.009, 9.407], [1.618, 4.805, 9.407], [0.0, 3.204, 9.4], [0.0, 0.0, 9.4], [0.0, 19.221, 9.4], [0.0, 16.017, 9.4], [0.0, 12.814, 9.4], [0.0, 9.61, 9.4], [0.0, 6.407, 9.4], [0.0, 3.204, 7.221], [0.0, 0.0, 7.221], [0.0, 19.221, 7.221], [0.0, 16.017, 7.221], [0.0, 12.814, 7.221], [0.0, 9.61, 7.221], [0.0, 6.407, 7.221], [1.618, 4.805, 7.047], [1.618, 1.602, 7.047], [1.618, 20.822, 7.047], [1.618, 17.619, 7.047], [1.618, 14.416, 7.047], [1.618, 11.212, 7.047], [1.618, 8.009, 7.047]]}}], "notes_on_the_results": {"notes": ["the sheet is polar, so its ionisation energy and affinity are those of the side that faces the contact; on the free sheet's far side the vacuum level differs from that side's by −0.74 eV, in r²SCAN", "the sheet is chemically bound, by over 1 J/m², so mixed states may lie in its gap, and the barriers only say where the free sheet's edges would lie"]}, "run_times": ["starting structure from the learned potential PET-MAD, 2 runs (80 to 94 atoms): 55 to 71 s each on 16 vCPUs (AMD EPYC).", "r²SCAN+rVV10 relaxation in our DFT code, 2 runs (80 to 94 atoms): 2,015 to 2,446 s each on 16 vCPUs (Intel Xeon).", "r²SCAN+rVV10 single point in our DFT code, 2 runs (80 to 94 atoms): 122 to 150 s each on 60 vCPUs (AMD EPYC, Intel Xeon).", "r²SCAN+rVV10 single points on the whole and its two parts in our DFT code, 2 runs (80 to 94 atoms): 419 to 577 s each on 16 vCPUs (AMD EPYC)."]}